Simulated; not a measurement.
{"formula": "V3O7", "space_group": "C2/c", "property": "refractive index and optical absorption", "method": {"name": "r²SCAN+U by independent particles, moved to HSE06's gap, without excitons, local fields, phonons or spin–orbit coupling", "program": "dft", "known_error": "We have no test on magnets, and in our tests on 54 other crystals with direct gaps over 1.2 eV, it missed the refractive index measured below the gap by 3% on average."}, "notes": ["HSE06 can hold up moments and open a false gap in a compound that is really a metal, as many with one d electron or a mixed valence are.", "The onsets share the error of HSE06's gap. In our tests on seven magnetic oxides of Ti or V, HSE06's gap was 0.9 to 2.2 eV wider than the measured one.", "Coordinates of k are in the reciprocal axes of the conventional cell.", "The remaining notes are on the crystal's structure and ground state.", "r²SCAN+U can choose the wrong magnetic order, or give one to a crystal that really has none.", "A U can give moments to a compound with one d electron that really has none, as it does the metal SrVO₃, and VO₂, whose ions really pair."], "caution": "Some of these results are doubtful; see the notes after them.", "values": {"refractive_index_at_long_wavelengths": 2.26, "electronic_permittivity": 5.12, "refractive_index_at_589_nm": 2.37, "refractive_index_at_589_nm_by_polarisation": {"at 16° from c": 2.32, "along b": 2.39, "at 22° from a": 2.41}, "birefringence_at_long_wavelengths": 0.084, "birefringence_at_589_nm": 0.094, "abbe_number": null, "onset_of_direct_absorption_at_1_per_μm_eV": 2.8, "onset_above_band_gap_eV": 0.6, "onset_of_direct_absorption_at_10_per_μm_eV": 4.17, "direct_absorption_at_589_nm_per_μm": 0, "efficiency_of_an_ideal_solar_cell_0.5_μm_thick_by_direct_absorption_percent": 7.9}, "structure": {"cell": {"a": 22.075, "b": 3.654, "c": 18.294, "beta": 95.71}, "sites": [["V", "4e", 0, 0.1915, 0.25], ["V", "8f", 0.0315, 0.2514, 0.4445], ["V", "8f", 0.1614, 0.2544, 0.2542], ["V", "8f", 0.1702, 0.2454, 0.6241], ["V", "8f", 0.195, 0.186, 0.4404], ["O", "4e", 0, 0.7455, 0.25], ["O", "8f", 0.0026, 0.2481, 0.1405], ["O", "8f", 0.0238, 0.2501, 0.9744], ["O", "8f", 0.0891, 0.251, 0.2668], ["O", "8f", 0.1019, 0.2442, 0.5906], ["O", "8f", 0.1058, 0.2461, 0.4362], ["O", "8f", 0.1722, 0.2467, 0.7311], ["O", "8f", 0.183, 0.2536, 0.1529], ["O", "8f", 0.1929, 0.2603, 0.9396], ["O", "8f", 0.204, 0.2517, 0.3349], ["O", "8f", 0.2137, 0.2528, 0.5483]], "relaxed_in": "r²SCAN+U (U = 1 eV on V)", "starting_structure": "a calculated one from the Materials Project"}, "ground_state": {"method": "r²SCAN+U", "program": "dft", "energy_above_hull_meV_per_atom": 0, "magnetic_order": "ferromagnetic", "kind_of_order_is_decided_in_this_method": false}, "notes_on_the_results": {"notes": ["Every transition is moved up by 1.33 eV, which makes the least direct gap 2.20 eV, as in HSE06. That is also its band gap.", "The transition across r²SCAN+U's least direct gap, at the zone-boundary point k = (1, 0, 0), is forbidden or nearly so: its Kane energy 2|p|²/m is under 0.01 eV. The first transition at that point whose mean Kane energy is 1 eV or more lies 2.03 eV higher.", "Direct absorption that is under 1 per μm, but can still matter in a thick piece, begins at the least direct gap of 2.20 eV.", "Some polarisation reaches 1 per μm at 2.51 eV, and at 2.83 eV all of them do, a spread of 0.32 eV. The first polarisation lies at 33° from a and the last at 30° from a, 62° apart. In between, the strongest absorption falls back to 1.0 per μm, at 2.70 eV.", "Up to 9 eV, the mean ε₂, smoothed, has peaks of 0.46 at 3.2 eV and 7.7 at 6.0 eV.", "The mean index rises by 0.1028 from 656 to 486 nm, for an Abbe number of 13.4, which doesn't count, since the crystal absorbs at or near those wavelengths.", "Sunlight (AM1.5G) offers 10.6 mA/cm² above the band gap of 2.20 eV, of which a film 500 nm thick on a mirror, with no reflection at its front, absorbs 4.6. With only the radiative loss of a perfect absorber with that gap, a film's efficiency would be 7.9%. That is as uncertain as the absorption near the edge.", "The shift exceeds the gap that it corrects, so the strength of the absorption near the edge is uncertain. Where that absorption is strong, the index is uncertain too, even at long wavelengths. In a magnet one shift for all transitions is crude, and those within an ion's own shell, which colour many such crystals, are missing.", "The remaining notes are on the crystal's structure and ground state.", "The magnetic order is undecided, since the lowest states are too close to rank with confidence.", "The gap depends on the order: in r²SCAN+U and on the same k-points, another state, with opposed spins and no net moment, has a gap that is 0.07 eV wider."]}, "run_times": {"this_property": ["HSE06 single point with band energies (60 atoms, 12 k-points, bands at 1 k-point, spin-polarised): 2.1 min on 32 vCPUs (AMD EPYC).", "r²SCAN+U single point with independent-particle optics, 2 runs (60 atoms, 80 k-points, spin-polarised): 5.3 min (1 k-point for the optics, 164 empty bands) and 69 min (254 empty bands) on 16 vCPUs (AMD EPYC).", "Together these used 21 vCPU-hours."]}}